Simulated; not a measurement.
{"formula": "MnPtGeO6", "space_group": "P-31c", "property": "lattice thermal conductivity", "of": {"temperature_K": 600}, "method": {"name": "the phonons' Boltzmann equation with three-phonon, four-phonon and isotope scattering but none by electrons or spins, and wave-like tunnelling between branches, on forces from r²SCAN+U", "program": "The DFT code, phono3py 4.13 and FourPhonon 1.3, with our own scripts for the force constants", "known_error": "In our test of r²SCAN near 300 K on 44 crystals that are bonded in three dimensions, it lay typically 13% above single crystals' measured values and 50% above polycrystals', and one in ten was off by a factor of 2. None of those was a metal or a magnet, or held hydrogen."}, "notes": ["The crystal is taken as perfectly ordered, and any mixing of its elements on one kind of site, as in a solid solution, would usually lower the conductivity, and greatly if their masses differ widely.", "The conductivity is a mean over directions, for the perfect lattice as it is at 0 K, whether or not that survives to this temperature.", "The force constants were fitted to the forces in 74 randomly displaced supercells, without the long-range forces of Born charges, which need a gap.", "The forces are those of the ferromagnetic state that was calculated, at 0 K. Heat that the spins carry is left out, and so is their scattering of phonons. That scattering would lower the lattice's part, above all where the spins are disordered.", "The strongest bonds set the cubic forces' share, which says little of a loosely held atom.", "The carriers' medians are weighted by the heat that each mode carries, and that of the free path needn't be the product of the other two. These medians follow whichever modes still carry the heat, so more scattering can raise them.", "Branches are counted from the lowest at each wavevector.", "The phonons' mesh has 405 wavevectors, and a listed mode's share of the heat is that of all its equivalent wavevectors together. The modes nearest Γ also stand for the longer waves that the mesh misses, so their shares, and those of the lowest frequencies, depend on the mesh.", "Tunnelling between branches is in the conductivity, and is left out of the shares of the heat and of the medians.", "The heat capacity and the diffusivity too are the vibrations' alone.", "The supercells' electrons are smeared by 0.2 eV, which weakens any anomaly that comes from the Fermi surface.", "Wavevectors q are in the reciprocal axes of the conventional cell.", "The values leave out spin–orbit coupling.", "The remaining notes are on the crystal's structure and ground state.", "In our tests on oxides, the gap in r²SCAN with a U missed measured ones by 0.5 eV on average, and was about as often too wide as too narrow.", "r²SCAN+U can choose the wrong magnetic order, or give one to a crystal that really has none."], "caution": "Some of these results are doubtful; see the notes after them.", "values": {"conductivity_W_per_m_K": 6.5, "conductivity_by_axis_W_per_m_K": {"a": 7.0, "b": 7.0, "c": 5.5}, "isotopically_pure_conductivity_W_per_m_K": 6.5, "conductivity_in_100_nm_grains_W_per_m_K": 5.2, "conductivity_by_axis_within_one_100_nm_grain_W_per_m_K": {"a": 5.5, "b": 5.5, "c": 4.6}, "frequency_below_which_heat_is_carried_in_100_nm_grains_cm-1": {"50%": 104, "90%": 295}, "percent_of_heat_by_the_lowest_three_branches_in_100_nm_grains": 64, "lattice_thermal_diffusivity_mm2_per_s": 1.7, "isochoric_heat_capacity_MJ_per_m3_K": 3.89, "heat_carriers": {"median_free_path_nm": 20, "median_speed_km_per_s": 3.4, "median_lifetime_ps": 5.6, "percent_of_heat_capacity_that_carries_half_the_heat": 1.3}, "frequency_below_which_heat_is_carried_cm-1": {"50%": 94, "90%": 265}, "percent_of_heat_by_frequency_cm-1": {"0 to 50": 18, "50 to 100": 39, "100 to 150": 24, "150 to 200": 3, "200 to 250": 5, "250 to 300": 3, "300 to 350": 3, "350 to 400": 2, "over 400": 3}, "percent_of_heat_by_branch": {"1": 29, "2": 23, "3": 18, "4": 5, "5": 5, "6": 4, "7 to 54": 16}, "modes_that_carry_the_most_heat": [{"branch": 1, "at": "q = (1/9, 0, 1/5)", "equivalent_wavevectors": 12, "frequency_cm-1": 40, "speed_km_per_s": 3.5, "lifetime_ps": 35, "percent_of_heat": 7.8}, {"branch": 3, "at": "q = (1/9, 0, 0)", "equivalent_wavevectors": 6, "frequency_cm-1": 58, "speed_km_per_s": 6.6, "lifetime_ps": 9.2, "percent_of_heat": 4.3}, {"branch": 2, "at": "q = (1/9, 0, 0)", "equivalent_wavevectors": 6, "frequency_cm-1": 39, "speed_km_per_s": 4.4, "lifetime_ps": 16, "percent_of_heat": 3.4}, {"branch": 3, "at": "q = (1/9, 0, 1/5)", "equivalent_wavevectors": 12, "frequency_cm-1": 77, "speed_km_per_s": 6.2, "lifetime_ps": 4.3, "percent_of_heat": 3.0}, {"branch": 2, "at": "q = (1/9, 0, 1/5)", "equivalent_wavevectors": 12, "frequency_cm-1": 48, "speed_km_per_s": 4.2, "lifetime_ps": 8.6, "percent_of_heat": 2.8}, {"branch": 2, "at": "q = (2/9, 0, 1/5)", "equivalent_wavevectors": 12, "frequency_cm-1": 77, "speed_km_per_s": 3.8, "lifetime_ps": 7.8, "percent_of_heat": 1.7}, {"branch": 1, "at": "q = (1/9, 0, 0)", "equivalent_wavevectors": 6, "frequency_cm-1": 32, "speed_km_per_s": 3.7, "lifetime_ps": 11, "percent_of_heat": 1.6}, {"branch": 1, "at": "q = (2/9, 0, 2/5)", "equivalent_wavevectors": 12, "frequency_cm-1": 79, "speed_km_per_s": 3.2, "lifetime_ps": 11, "percent_of_heat": 1.6}], "heat_capacity_weighted_anharmonic_linewidth_percent_of_frequency": 2.4, "cubic_forces_at_classical_thermal_displacements_percent_of_harmonic": 17, "four_phonon_percent_of_heat_carrying_phonons_scattering": 4, "tunnelling_percent_of_conductivity": 10}, "structure": {"cell": {"a": 4.908, "c": 8.363}, "sites": [["Mn", "2b", 0, 0, 0], ["Pt", "2c", "1/3", "2/3", 0.25], ["Ge", "2d", "2/3", "1/3", 0.25], ["O", "12i", 0.0167, 0.3438, 0.6247]], "relaxed_in": "r²SCAN+U (U = 1.7 eV on Mn)", "starting_structure": "a calculated one from the Alexandria database"}, "ground_state": {"method": "r²SCAN+U", "program": "dft", "energy_above_hull_meV_per_atom": 117, "magnetic_order": "ferromagnetic", "kind_of_order_is_decided_in_this_method": false}, "notes_on_the_results": {"notes": ["In r²SCAN+U the crystal has no gap, or one of under 0.1 eV. Heat that electrons carry, which is most of a good metal's, is left out, and so is their scattering of phonons. In our test, InAs, InSb and black phosphorus, whose calculated gaps are under 0.1 eV, came within 13% of their measured conductivities. Cu, TiC and θ-TaN came within 15% of the lattice's part in published calculations that have that scattering, but W was 4 times as high. Al was about 2 to 3.5 times as high as published even without it. TiN, HfN, TaC and NbC, which were checked for their high values, were 4 to 9 times as high as published lattice parts.", "The conductivity would be 4% higher without four-phonon scattering, and unchanged in the relaxation-time approximation.", "Our own correction for the longest sound waves, which phono3py's mesh samples poorly, gives 10% of the conductivity.", "The grains' walls are taken to scatter every phonon. The conductivity in grains includes 0.63 W/(m K) of tunnelling, which was calculated again with the walls' scattering added to the modes' widths. The values by axis within one grain include tunnelling.", "Tunnelling isn't calculated again for the mean values without four-phonon scattering and with one isotope of each element, but is held at 0.63 W/(m K).", "By the fitted force constants, the lowest optical mode at Γ is 123 cm⁻¹, moving the atoms mostly perpendicular to c, with 64% of its kinetic energy on Pt, 19% on Ge and 17% on O; and the lowest mode of the waves that double the cell, at A, is 80 cm⁻¹, moving the atoms mostly perpendicular to c, with 52% of its kinetic energy on Pt, 21% on O and 18% on Ge. A mode can be low because its atoms are heavy, so these shares needn't show which atom is held most loosely.", "A separate calculation of its harmonic spectrum, by frozen waves, found no imaginary mode at its own wavevectors.", "The remaining notes are on the crystal's structure and ground state.", "The magnetic order is undecided, since the lowest states are too close to rank with confidence.", "The gap depends on the order: in r²SCAN+U and on the same k-points, another state, with opposed spins and no net moment, has a gap of 0.38 eV."]}, "run_times": {"this_property": ["Drawing of randomly displaced supercells: 3 s on 4 vCPUs (AMD EPYC).", "r²SCAN+U single point, 82 runs (spin-polarised): from 37 s (54 atoms, 3×3×3 k-mesh) to 3.5 min (90 atoms, 48 k-points) on 16 vCPUs, summing to 2.1 h.", "phono3py and FourPhonon, phonon Boltzmann transport with three-phonon scattering and randomly sampled four-phonon processes, after a fit of force constants to given forces (18 atoms, 405 three-phonon q-points): 3.8 min on 16 vCPUs (AMD EPYC).", "Together these used 35 vCPU-hours."]}}